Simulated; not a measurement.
{"formula": "Ag8AlSn2", "space_group": "P-1", "property": "Bader charges", "method": {"name": "r²SCAN, with Bader's analysis of the density", "program": "our DFT code", "known_error": "In our tests on over 100 crystals, our DFT code's and VASP's mean charges of an element differed by 0.01 e in the median, and by about 0.3 e at most, in perchlorates, where our DFT code's match a calculation with all the electrons."}, "notes": ["Sites are numbered by element in the order of the structure's list, and are given only where an element's atoms differ by 0.05 e or more.", "A Bader charge is not an oxidation state: in a salt it's usually smaller, and in an alloy it also counts how the atoms share the space.", "Our own script averages the atoms' charges, and gives any maximum of the density on a bond between two like atoms of a non-metal or metalloid to those atoms.", "Electrons between the atoms, as in an electride, count as an atom's unless the density has a maximum there.", "The values leave out spin–orbit coupling.", "The remaining notes are on the crystal's structure and ground state.", "r²SCAN puts grey tin, the reference for Sn, about 0.1 eV per atom too far below white tin, the metal (against the real difference in Mehl et al., arXiv:2010.07168). So a metal's formation energy can be about 0.1 eV too high for each Sn atom, as our fit to measured intermetallics also finds, with a wide scatter. That changes its energy above the hull only where elemental Sn is a competing phase."], "structure": {"cell": {"a": 5.102, "b": 5.13, "c": 7.854, "alpha": 90.16, "beta": 97.53, "gamma": 99.19}, "sites": [["Ag", "2i", 0.086, 0.1751, 0.3517], ["Ag", "2i", 0.2634, 0.5464, 0.0891], ["Ag", "2i", 0.3666, 0.7327, 0.4582], ["Ag", "2i", 0.4727, 0.9103, 0.8259], ["Al", "1a", 0, 0, 0], ["Sn", "2i", 0.192, 0.3627, 0.7232]], "relaxed_in": "r²SCAN", "starting_structure": "a calculated one from the Alexandria database"}, "values": {"mean_charges_e": {"Ag": -0.16, "Al": 0.86, "Sn": 0.19}, "charges_of_unlike_sites_e": {"Ag1": -0.16, "Ag2": -0.19, "Ag3": -0.07, "Ag4": -0.2}, "mean_basin_volumes_Å3": {"Ag": 18.3, "Al": 13.2, "Sn": 20.8}}, "ground_state": {"method": "r²SCAN", "program": "our DFT code", "energy_above_hull_meV_per_atom": 68, "magnetic_order": "none"}, "run_times": {"this_property": ["Our DFT code, r²SCAN single point with Bader charges (11 atoms, 480 k-points): 21 s on 16 vCPUs (AMD EPYC)."]}}